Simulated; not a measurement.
{"formula": "Tm2(C2O4)3·6H2O", "space_group": "P-1", "property": "Bader charges", "method": {"name": "r²SCAN+rVV10, with Bader's analysis of the density", "program": "our DFT code", "known_error": "In our tests on ten compounds of lanthanides with 4f in the core, our DFT code's charge on the lanthanide was 0.03 to 0.08 e higher than VASP's, and no other element's differed by more."}, "notes": ["Sites are numbered by element in the order of the structure's list, and are given only where an element's atoms differ by 0.05 e or more.", "A Bader charge is not an oxidation state: in a salt it's usually smaller, and in an alloy it also counts how the atoms share the space.", "Our own script averages the atoms' charges, and gives any maximum of the density on a bond between two like atoms of a non-metal or metalloid to those atoms.", "The remaining notes are on the crystal's structure and ground state.", "Tm is calculated as trivalent, with its 4f electrons held in the core, so their moment and levels are left out. Its PAW file is pslibrary's, regenerated with an added f projector that was set by agreement with VASP.", "Tm's empty 4f level may really lie below the conduction band, and narrow the gap.", "The gap in r²SCAN+rVV10 is usually too narrow, unless a real 4f level lies inside it."], "structure": {"cell": {"a": 6.208, "b": 6.508, "c": 9.219, "alpha": 76.99, "beta": 81.65, "gamma": 80.36}, "sites": [["Tm", "2i", 0.1961, 0.2051, 0.1967], ["H", "2i", 0.1395, 0.5468, 0.6358], ["H", "2i", 0.1483, 0.4393, 0.806], ["H", "2i", 0.2975, 0.5883, 0.3735], ["H", "2i", 0.422, 0.6952, 0.4616], ["H", "2i", 0.3379, -0.0058, 0.7323], ["H", "2i", 0.4351, 0.1207, 0.8309], ["C", "2i", 0.0842, 0.8991, 0.0193], ["C", "2i", 0.0901, 0.036, 0.5338], ["C", "2i", 0.4785, 0.4656, 0.9293], ["O", "2i", 0.0484, 0.5134, 0.7327], ["O", "2i", 0.0707, 0.744, 0.9631], ["O", "2i", 0.0948, 0.9705, 0.6726], ["O", "2i", 0.2179, 0.1502, 0.4476], ["O", "2i", 0.2216, 0.9082, 0.1031], ["O", "2i", 0.2842, 0.6432, 0.4645], ["O", "2i", 0.3511, 0.3271, 0.95], ["O", "2i", 0.4294, 0.4484, 0.1937], ["O", "2i", 0.4726, 0.0123, 0.7702]], "relaxed_in": "r²SCAN+rVV10", "starting_structure": "a measured one from the Crystallography Open Database"}, "values": {"mean_charges_e": {"Tm": 2.31, "H": 0.63, "C": 1.76, "O": -1.27}, "charges_of_unlike_sites_e": {"O1": -1.26, "O2": -1.26, "O3": -1.28, "O4": -1.27, "O5": -1.27, "O6": -1.2, "O7": -1.29, "O8": -1.27, "O9": -1.27}, "mean_basin_volumes_Å3": {"Tm": 11.8, "H": 2.0, "C": 4.4, "O": 15.6}}, "ground_state": {"method": "r²SCAN+rVV10", "program": "our DFT code", "energy_above_hull_meV_per_atom": 21, "magnetic_order_without_4f_moments": "none"}, "notes_on_the_results": {"notes": ["The remaining notes are on the crystal's structure and ground state.", "Its volume ends 7% smaller than in the measured structure from which it began. The calculation leaves out thermal and zero-point expansion."]}, "run_times": {"this_property": ["Our DFT code, r²SCAN+rVV10 single point with Bader charges (38 atoms, 120 k-points): 28 s on 16 vCPUs (AMD EPYC)."]}}